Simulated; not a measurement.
{"formula": "LiIn", "space_group": "Fd-3m", "property": "the elastic constants, and the bulk, shear and Young's moduli", "method": {"name": "small strains, starting from the crystal as relaxed in revPBE+D3", "program": "our DFT code", "run_in": "revPBE+D3", "as_run": ["Our DFT code strained the relaxed crystal, in revPBE+D3."], "in_general": "The cell is strained slightly along each independent direction, its atoms are relaxed, and the elastic constants are read from the stresses, in the ground state's own method and magnetic order. The moduli are Hill's means for a dense polycrystal at 0 K. They say how a perfect crystal gives at first, and nothing of when it yields or breaks. Our DFT code, VASP or ABINIT gives the forces and stresses, and our own scripts fit the constants to them. Outside our DFT code they also relax the atoms, and they correct VASP's stress for its cutoff."}, "notes": ["Our DFT code strained the relaxed crystal, in revPBE+D3."], "caution": "Some of these results are doubtful; see the notes after them.", "structure": {"origin_choice": 2, "cell": {"a": 6.702}, "sites": [["Li", "8a", 0.125, 0.125, 0.125], ["In", "8b", 0.375, 0.375, 0.375]], "relaxed_in": "revPBE+D3", "starting_structure": "a measured one from the Crystallography Open Database"}, "values": {"bulk_modulus_in_GPa": 42, "shear_modulus_in_GPa": 15, "Young's_modulus_in_GPa": 40}, "notes_on_the_results": {"notes": ["Elastic constants in GPa (atoms relaxed under strains of about 2%): C₁₁ = 46.3, C₁₂ = 39.9, C₄₄ = 36.3.", "A polycrystal, by Hill's mean: bulk modulus 42.0 GPa, shear modulus 15.1 GPa, Young's modulus 40.4 GPa, Poisson's ratio 0.34. The crystal is so anisotropic that the mean is only a rough guide, since Reuss's and Voigt's bounds put the shear modulus between 7.1 and 23.0 GPa."]}, "run_times": {"this_calculation": ["Our DFT code, revPBE+D3 relaxation in a fixed cell for the elastic constants, 2 runs (4 atoms, 16×16×16 k-mesh, 3 steps): 25 s each on 16 vCPUs (Intel Xeon)."]}}